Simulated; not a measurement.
{"formula": "MgZnO2", "space_group": "R-3m", "property": "point defect", "of": {"defect": "Mg vacancy"}, "method": {"name": "r²SCAN supercell at one k-point, searched from several starting structures in PBEsol, corrected for its size, and set against HSE06's band edges", "program": "VASP 6.6.1, with our DFT code for the band edges and the permittivity, and pydefect 0.10.1 for the correction", "known_error": "This sort of defect wasn't checked systematically, but donors' levels deeper than 0.1 eV were 0.4 eV from measured ones on average, and anion vacancies' 0.6 eV, and localised holes were up to 0.8 eV too deep; formation energies were 0.5 eV off for Schottky and Frenkel pairs, nearly all in halides, and a like calculation of neutral oxygen vacancies was 0.8 eV off."}, "notes": ["Charges from +2 to −2 were calculated, in a supercell of 80 atoms whose images lie 9.9 Å apart. There, at one mean-value k-point, away from Γ, VASP relaxed 23 defect structures with PBEsol, and then, with r²SCAN, the best at each charge that the defect held. A relaxation stops, often at its first step in the second functional, once it is predicted to gain under 4 meV more in the first or 8 meV in the second, and that gain is counted. One that runs out of steps may have up to 50 meV left. The size correction (after Kumagai and Oba) uses a static permittivity of 14.0 to 16.5 by axis.", "At a charge of 0 or above, the vacancy's holes can bond the anions around it in many ways. So further starting structures brought those anions together, or moved one towards the empty site. The most promising new structures, if any, were also relaxed in r²SCAN, and count where it finds them clearly lower. A still lower one isn't ruled out.", "The remaining notes are on the crystal's structure and ground state.", "The gap in r²SCAN is typically 20 to 30% too narrow, by our tests."], "caution": "Some of these results are doubtful; see the notes after them.", "values": {"host_band_gap_eV": 4.47, "stable_charges": null, "transition_levels": [{"charges": "0/-1", "above_valence_band_eV": null, "below_conduction_band_eV": null}, {"charges": "-1/-2", "above_valence_band_eV": 1.37, "below_conduction_band_eV": 3.1, "kind": "hole localised at the defect"}], "formation_energy_with_fermi_level_at_valence_band_top_eV": {"+2": 3.18, "0": null, "-1": 4.36, "-2": 5.73}, "formation_energy_with_fermi_level_in_mid_gap_eV": 1.26, "growth_for_these_energies": {"favours_the_defect": "most", "chemical_potentials_from_elements_at_0_K_eV": {"Mg": -4.85}, "in_equilibrium_with": ["the phases into which the crystal would decompose, in its place", "O₂ gas at 1000 K and 1 bar", "solid MgO from the Materials Project"]}, "opposite_growth": {"chemical_potentials_from_elements_at_0_K_eV": {"Mg": -2.67}, "in_equilibrium_with": ["the phases into which the crystal would decompose, in its place", "elemental Zn", "solid MgO from the Materials Project", "solid ZnO from the Materials Project"], "adds_to_formation_energy_eV": 2.17}, "unpaired_electrons": {"-1": 1, "-2": 0}, "capture_of_a_carrier": {"charge_before": -1, "captures": "electron", "zero_phonon_line_eV": 3.1, "relaxation_energy_eV": 0.83, "mean_phonon_energy_meV": 67, "huang_rhys_factor": 12.5, "classical_barrier_to_nonradiative_capture_eV": 1.55, "emission_peak_if_radiative_eV": 2.27, "emission_width_at_300_K_eV": 0.6}}, "structure": {"cell": {"a": 3.001, "c": 14.626}, "sites": [["Mg", "3a", 0, 0, 0], ["Zn", "3b", 0, 0, 0.5], ["O", "6c", 0, 0, 0.2523]], "relaxed_in": "r²SCAN", "starting_structure": "a calculated one from the Alexandria database"}, "ground_state": {"method": "r²SCAN", "program": "our DFT code", "energy_above_hull_meV_per_atom": 50, "magnetic_order": "none"}, "notes_on_the_results": {"notes": ["Aligned by the mean electrostatic potential, HSE06's valence-band top lies 0.92 eV below r²SCAN's, and its conduction-band bottom 0.19 eV above r²SCAN's, whose gap is 3.36 eV with the supercell's settings. Unless it is said below, a deep level stays put while those edges move, so its depth changes by that edge's shift.", "The level (0/−1) isn't given: a further hole may well be held like the one before it, but this method can't show how deeply. At the level (−1/−2) the hole is localised on and around one Zn (one with 6 O neighbours). Its energy is taken from the orbital that it empties, in the distorted cell with that orbital filled, since r²SCAN would spread it out, and moves with the valence-band top from r²SCAN to HSE06.", "At a charge of −2, its 6 nearest O (at first 2.10 Å away) move about 0.15 Å outwards. At a charge of +2, one O atom nearby moves 1.7 Å, into the empty site, and then has 2 O at 1.50 Å. At a charge of −1 the defect has the localised hole. 31% of its orbital is on one Zn, with 38% in all on two O nearby. The Zn's 6 bonds to O, of 2.02 to 2.17 Å, shorten by between 0.04 and 0.11 Å.", "At a charge of 0 it or the atoms near it can rearrange, but the best such structure that was found misses being stable by 0.69 eV where it comes nearest: its 6 nearest O (at first 2.10 Å away) move by up to 0.2 Å outwards and 0.5 Å inwards, and two O have formed a bond of 1.57 Å.", "These energies put the crystal 50 meV per atom above its competing phases of other formulas, so it is taken as level with them, which narrows the chemical potentials' range or fixes them.", "At a charge of −1 the defect can capture an electron from the conduction-band bottom, which frees 3.10 eV. The atoms then move, by 1.3 amu^½ Å in mass-weighted distance, and give 0.83 eV to phonons, so the emission peaks at 2.27 eV. Of that relaxation, 0.38 eV is the correction for the cell's size, mostly for the ions' polarisation beyond it. The motion and its forces are only those within the cell. By the forces that set off that motion, the phonons' mean energy is 67 meV, and so the Huang–Rhys factor is 12. That makes the band 0.55 eV wide at half its height in the cold, and 0.60 eV at 300 K. The two states' parabolas cross 1.6 eV up, which is the classical barrier to capture without light. Any error in HSE06's gap passes into these energies. Stiff modes rule the phonons' mean energy, so the Huang–Rhys factor is a lower bound. In our tests in GaN, this method's emission peaks were 0.15 to 0.9 eV too low.", "These further numbers aren't settled. By r²SCAN's own states, at +2, 0 and −2, without the trapped one, (+2/−2) lies 0.64 eV above the valence-band top.", "By this method a hole also traps itself in the perfect crystal, by 0.42 eV, so no more than the rest of its depth binds it to the defect. Whether a charge more positive than 0 is stable isn't known, since that turns on an energy that this method can't give.", "These numbers aren't settled, and are only for information. The charges that came out stable are +2, −1 and −2. With the Fermi level at the valence-band top, the formation energy came out at 4.25 eV or less at a charge of 0. A bound isn't a run's energy, but that of the next charge with a weakly bound carrier added. Counted from the valence-band top, the runs put the level (+2/−1) at 0.39 eV.", "O₂ is taken as no richer than at 1000 K and 1 bar, and all else is at 0 K. With the Fermi level less than 1.60 eV below the conduction-band bottom its energy is below zero, so it would form until it had pushed the Fermi level back. No growth is in equilibrium with so unstable a crystal. Its own atoms' chemical potentials are on average 0.05 eV higher than those that are used, and one element's may be many times that, which would shift the formation energies, but not the levels.", "Only the nearest neighbours are listed, so longer bonds may be left out. HSE06 often makes so wide a gap too narrow, by a few tenths of an eV or, in the widest, by over 2 eV, so levels may lie further from one edge or both than is given, and one just inside the true gap may be missed. The edges' error also passes into the formation energies of charged states, and of those with a shallow or localised carrier."]}, "run_times": {"this_property": ["Our DFT code, r²SCAN single point (4 atoms, 256 k-points): 5 s on 4 vCPUs (AMD EPYC).", "Our DFT code, HSE06 single point with band energies (4 atoms, 196 k-points, bands at 2 k-points): 9 s on 16 vCPUs (AMD EPYC).", "Our DFT code, r²SCAN single point with band energies (4 atoms, 500 k-points, bands at 4 k-points): 3 s on 4 vCPUs (AMD EPYC).", "Our DFT code, r²SCAN DFPT Γ-point phonons, permittivity and Born charges with their ground state (4 atoms, 256 k-points, further k-points of its own for the field's response): 10 s on 4 vCPUs (AMD EPYC).", "pydefect, finite-size charge corrections, 22 runs: 2 to 4 s each on 4 vCPUs, summing to 53 s.", "Its runs, timed or not, include those on the perfect crystal, and any on an element, but not those behind its hull of competing phases."]}}